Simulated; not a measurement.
{"series": "Responses to fields and strains: AlN with n Mg on cation sites and n Si on cation sites, in a cell of 48 formula units, as a film at -3% strain", "what_changes": "the number n", "about": "These values are gathered from the members' own records, and the series may have further members that aren't given here. A pair of members is compared in the methods that have both. The methods disagree on it if two put it in opposite orders, each by more than any stated margin, and it's otherwise too close to tell if one is within that margin. Signs are counted likewise. A percentage is null where the mean size is within the margin. Agreement between methods doesn't show that they're right.", "quantities": [{"quantity": "the wurtzite phase's static permittivity along c", "methods_and_checks": ["DFT, for one domain at 0 K, from structures that the learned potential PET-MAD proposed. Each functional has its own relaxations. Against measurements, the static permittivity of stress-free cells in r²SCAN+rVV10 had errors of −35 to +15% (9 values) in AlN and its alloys."], "members": [{"member": "n = 0 (Al48N48)", "r²SCAN+rVV10": 8.66, "r²SCAN": 8.69, "PBEsol": 9.24, "LDA": 9.0}, {"member": "n = 4 (Al40Mg4Si4N48)", "r²SCAN+rVV10": 8.84, "r²SCAN": 8.87, "PBEsol": 9.45, "LDA": 9.2}, {"member": "n = 8 (Al32Mg8Si8N48)", "r²SCAN+rVV10": 8.94, "r²SCAN": 8.98, "PBEsol": 9.57, "LDA": 9.31}], "agreement": {"margin": 0.05, "all methods": {"on_each_member's_sign": {"agree": 3, "disagree": 0}, "on_each_pair's_order": {"agree": 3, "disagree": 0}}, "r²SCAN against r²SCAN+rVV10": {"on_each_member's_sign": {"agree": 3, "disagree": 0}, "on_each_pair's_order": {"agree": 3, "disagree": 0}, "mean_difference": 0.0333, "mean_absolute_difference_as_percent_of_the_mean_size": 0.4, "mean_absolute_difference_in_changes_between_members_as_percent_of_their_mean_size": 3.6}, "PBEsol against r²SCAN+rVV10": {"on_each_member's_sign": {"agree": 3, "disagree": 0}, "on_each_pair's_order": {"agree": 3, "disagree": 0}, "mean_difference": 0.607, "mean_absolute_difference_as_percent_of_the_mean_size": 6.9, "mean_absolute_difference_in_changes_between_members_as_percent_of_their_mean_size": 17.9}, "LDA against r²SCAN+rVV10": {"on_each_member's_sign": {"agree": 3, "disagree": 0}, "on_each_pair's_order": {"agree": 3, "disagree": 0}, "mean_difference": 0.357, "mean_absolute_difference_as_percent_of_the_mean_size": 4.0, "mean_absolute_difference_in_changes_between_members_as_percent_of_their_mean_size": 10.7}}}, {"quantity": "the wurtzite phase's e33, in C/m²", "methods_and_checks": ["DFT, for one domain at 0 K, from structures that the learned potential PET-MAD proposed. Each functional has its own relaxations. Against measurements, the constants e of stress-free cells in r²SCAN+rVV10 had errors of −13 to +24% (14 values) in AlN and its alloys."], "members": [{"member": "n = 0 (Al48N48)", "r²SCAN+rVV10": 1.03, "r²SCAN": 0.98, "PBEsol": 1.08, "LDA": 1.14}, {"member": "n = 4 (Al40Mg4Si4N48)", "r²SCAN+rVV10": 0.98, "r²SCAN": 0.94, "PBEsol": 1.04, "LDA": 1.11}, {"member": "n = 8 (Al32Mg8Si8N48)", "r²SCAN+rVV10": 0.93, "r²SCAN": 0.88, "PBEsol": 0.98, "LDA": 1.05}], "agreement": {"margin": 0.015, "all methods": {"on_each_member's_sign": {"agree": 3, "disagree": 0}, "on_each_pair's_order": {"agree": 3, "disagree": 0}}, "r²SCAN against r²SCAN+rVV10": {"on_each_member's_sign": {"agree": 3, "disagree": 0}, "on_each_pair's_order": {"agree": 3, "disagree": 0}, "mean_difference": -0.0467, "mean_absolute_difference_as_percent_of_the_mean_size": 4.8, "mean_absolute_difference_in_changes_between_members_as_percent_of_their_mean_size": 10.0}, "PBEsol against r²SCAN+rVV10": {"on_each_member's_sign": {"agree": 3, "disagree": 0}, "on_each_pair's_order": {"agree": 3, "disagree": 0}, "mean_difference": 0.0533, "mean_absolute_difference_as_percent_of_the_mean_size": 5.4, "mean_absolute_difference_in_changes_between_members_as_percent_of_their_mean_size": 10.0}, "LDA against r²SCAN+rVV10": {"on_each_member's_sign": {"agree": 3, "disagree": 0}, "on_each_pair's_order": {"agree": 3, "disagree": 0}, "mean_difference": 0.12, "mean_absolute_difference_as_percent_of_the_mean_size": 12.2, "mean_absolute_difference_in_changes_between_members_as_percent_of_their_mean_size": 20.0}}}, {"quantity": "the wurtzite phase's d33 with its plane clamped, in pm/V", "methods_and_checks": ["DFT, for one domain at 0 K, from structures that the learned potential PET-MAD proposed. Each functional has its own relaxations. Against measurements, the constants d of stress-free cells in r²SCAN+rVV10 had errors of −22 to +28% (9 values) in AlN and its alloys."], "members": [{"member": "n = 0 (Al48N48)", "r²SCAN+rVV10": 2.17, "r²SCAN": 2.08, "PBEsol": 2.45, "LDA": 2.47}, {"member": "n = 4 (Al40Mg4Si4N48)", "r²SCAN+rVV10": 2.19, "r²SCAN": 2.1, "PBEsol": 2.5, "LDA": 2.53}, {"member": "n = 8 (Al32Mg8Si8N48)", "r²SCAN+rVV10": 2.17, "r²SCAN": 2.07, "PBEsol": 2.46, "LDA": 2.5}], "agreement": {"margin": 0.05, "all methods": {"on_each_member's_sign": {"agree": 3, "disagree": 0}, "on_each_pair's_order": {"agree": 0, "disagree": 0, "too_close_to_tell": 3}}, "r²SCAN against r²SCAN+rVV10": {"on_each_member's_sign": {"agree": 3, "disagree": 0}, "on_each_pair's_order": {"agree": 0, "disagree": 0, "too_close_to_tell": 3}, "mean_difference": -0.0933, "mean_absolute_difference_as_percent_of_the_mean_size": 4.3, "mean_absolute_difference_in_changes_between_members_as_percent_of_their_mean_size": null}, "PBEsol against r²SCAN+rVV10": {"on_each_member's_sign": {"agree": 3, "disagree": 0}, "on_each_pair's_order": {"agree": 0, "disagree": 0, "too_close_to_tell": 3}, "mean_difference": 0.293, "mean_absolute_difference_as_percent_of_the_mean_size": 13.5, "mean_absolute_difference_in_changes_between_members_as_percent_of_their_mean_size": null}, "LDA against r²SCAN+rVV10": {"on_each_member's_sign": {"agree": 3, "disagree": 0}, "on_each_pair's_order": {"agree": 0, "disagree": 0, "too_close_to_tell": 3}, "mean_difference": 0.323, "mean_absolute_difference_as_percent_of_the_mean_size": 14.9, "mean_absolute_difference_in_changes_between_members_as_percent_of_their_mean_size": null}}}, {"quantity": "the wurtzite phase's thickness coupling kt², in %", "methods_and_checks": ["DFT, for one domain at 0 K, from structures that the learned potential PET-MAD proposed. Each functional has its own relaxations. Against measurements, the coupling of stress-free cells in r²SCAN+rVV10 had errors of −4 to +94% (7 values) in AlN and its alloys."], "members": [{"member": "n = 0 (Al48N48)", "r²SCAN+rVV10": 2.8, "r²SCAN": 2.6, "PBEsol": 3.1, "LDA": 3.4}, {"member": "n = 4 (Al40Mg4Si4N48)", "r²SCAN+rVV10": 2.7, "r²SCAN": 2.5, "PBEsol": 3.0, "LDA": 3.3}, {"member": "n = 8 (Al32Mg8Si8N48)", "r²SCAN+rVV10": 2.5, "r²SCAN": 2.2, "PBEsol": 2.8, "LDA": 3.1}], "agreement": {"margin": 0.15, "all methods": {"on_each_member's_sign": {"agree": 3, "disagree": 0}, "on_each_pair's_order": {"agree": 2, "disagree": 0, "too_close_to_tell": 1}}, "r²SCAN against r²SCAN+rVV10": {"on_each_member's_sign": {"agree": 3, "disagree": 0}, "on_each_pair's_order": {"agree": 2, "disagree": 0, "too_close_to_tell": 1}, "mean_difference": -0.233, "mean_absolute_difference_as_percent_of_the_mean_size": 8.7, "mean_absolute_difference_in_changes_between_members_as_percent_of_their_mean_size": 33.3}, "PBEsol against r²SCAN+rVV10": {"on_each_member's_sign": {"agree": 3, "disagree": 0}, "on_each_pair's_order": {"agree": 2, "disagree": 0, "too_close_to_tell": 1}, "mean_difference": 0.3, "mean_absolute_difference_as_percent_of_the_mean_size": 11.2, "mean_absolute_difference_in_changes_between_members_as_percent_of_their_mean_size": 0.0}, "LDA against r²SCAN+rVV10": {"on_each_member's_sign": {"agree": 3, "disagree": 0}, "on_each_pair's_order": {"agree": 2, "disagree": 0, "too_close_to_tell": 1}, "mean_difference": 0.6, "mean_absolute_difference_as_percent_of_the_mean_size": 22.5, "mean_absolute_difference_in_changes_between_members_as_percent_of_their_mean_size": 0.0}}}, {"quantity": "the wurtzite phase's C33, in GPa", "methods_and_checks": ["DFT, for one domain at 0 K, from structures that the learned potential PET-MAD proposed. Each functional has its own relaxations. Against measurements, the stiffness of stress-free cells in r²SCAN+rVV10 had errors of −16 to +14% (19 values) in AlN and its alloys."], "members": [{"member": "n = 0 (Al48N48)", "r²SCAN+rVV10": 475.0, "r²SCAN": 473.0, "PBEsol": 441.0, "LDA": 463.0}, {"member": "n = 4 (Al40Mg4Si4N48)", "r²SCAN+rVV10": 449.0, "r²SCAN": 446.0, "PBEsol": 417.0, "LDA": 438.0}, {"member": "n = 8 (Al32Mg8Si8N48)", "r²SCAN+rVV10": 429.0, "r²SCAN": 426.0, "PBEsol": 399.0, "LDA": 420.0}], "agreement": {"margin": 1.5, "all methods": {"on_each_member's_sign": {"agree": 3, "disagree": 0}, "on_each_pair's_order": {"agree": 3, "disagree": 0}}, "r²SCAN against r²SCAN+rVV10": {"on_each_member's_sign": {"agree": 3, "disagree": 0}, "on_each_pair's_order": {"agree": 3, "disagree": 0}, "mean_difference": -2.67, "mean_absolute_difference_as_percent_of_the_mean_size": 0.6, "mean_absolute_difference_in_changes_between_members_as_percent_of_their_mean_size": 2.2}, "PBEsol against r²SCAN+rVV10": {"on_each_member's_sign": {"agree": 3, "disagree": 0}, "on_each_pair's_order": {"agree": 3, "disagree": 0}, "mean_difference": -32.0, "mean_absolute_difference_as_percent_of_the_mean_size": 7.1, "mean_absolute_difference_in_changes_between_members_as_percent_of_their_mean_size": 8.7}, "LDA against r²SCAN+rVV10": {"on_each_member's_sign": {"agree": 3, "disagree": 0}, "on_each_pair's_order": {"agree": 3, "disagree": 0}, "mean_difference": -10.7, "mean_absolute_difference_as_percent_of_the_mean_size": 2.4, "mean_absolute_difference_in_changes_between_members_as_percent_of_their_mean_size": 6.5}}}]}